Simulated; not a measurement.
{"material": "Al₀.₀₆₂₅Ga₀.₉₃₇₅N/Al₀.₂₅Ga₀.₇₅N on Al₀.₀₆₂₅Ga₀.₉₃₇₅N(0001)", "family": "junctions of wurtzite nitrides and oxides", "design": {"substrate": "Al0.0625Ga0.9375N", "face": "0001", "first": "Al0.0625Ga0.9375N", "second": "Al0.25Ga0.75N"}, "junction": "Al₀.₀₆₂₅Ga₀.₉₃₇₅N/Al₀.₂₅Ga₀.₇₅N on Al₀.₀₆₂₅Ga₀.₉₃₇₅N(0001)", "substrate": "Al0.0625Ga0.9375N", "face": "0001", "method": "VASP. Each layer is strained to the substrate's lattice and relaxed in r²SCAN+rVV10. Its band edges are HSE06's, plus the shift that spin–orbit coupling gives the valence edge in r²SCAN. A superlattice of the two, relaxed in r²SCAN, lines them up. An alloy's conduction edge is the centre of its lowest unfolded valley.", "check_against_measurements": {"summary": "Against ten measured wurtzite junctions, all with GaN or ZnO as one side, changes in the barrier for holes were worse than predicting none. That comes from ScAlN on GaN, which missed a second-hand value (Jin et al., 2020, as quoted by Lonergan et al., 2026) by 0.79 eV. Our DFT code gives the same barrier within 0.01, and the cause is unchecked. Scandium was left out of these rules after that was seen. The other nine missed by 0.07 on average, where their measured barriers average only 0.11 and none is over 0.25, so they miss the bar too. Of four barriers for electrons, two came out at about half the measured value, and one at over twice it. Larger barriers are unchecked, and the gaps weren't scored.", "properties": {"barrier for electrons": {"bar": "missed, with only four measured junctions against the six needed, which were 0.18 eV off on barriers that average 0.33", "least_change_taken_as_resolved": "0.35 eV"}, "barrier for holes": {"bar": "missed, with an error in a change of 0.25 eV, or 0.09 without one junction with scandium, where predicting no change has 0.17 and the bar is half of that", "least_change_taken_as_resolved": "0.35 eV"}}, "failed": {"barrier for holes, counting one junction with scandium, which was then left out of the family": "an error in a change of 0.25 eV, against a bar of 0.09 and 0.17 for predicting no change"}}, "limits": "The atoms are at rest and the interfaces abrupt. Each layer is taken as coherent and uniform, whether or not it could be grown so. This method's gaps are mostly too small, by up to about 0.3 eV in cubic III–V compounds, 0.5 in cubic II–VI ones and 0.9 in ZnO, so it can close a narrow gap that is really open. On this polar face the layers' polarisation gives them fields. The barriers are the steps at the interfaces, without those. An alloy's small cell can split its top valence bands without any strain, which lifts its valence edge. The small cell also mixes the valleys, so the conduction edge can lie 0.3 eV above the cell's lowest level, and is then uncertain by about 0.1. The line-up is the mean over two cuts of the alloy's cell, of which the first is shown.", "definition": "A barrier is the step in energy that a carrier meets in passing from the first layer into the second, as the mean of the superlattice's two interfaces. For electrons it is the second layer's conduction edge less the first's, and for holes the first layer's valence edge less the second's.", "barriers_eV": {"HSE06": {"electrons": 0.215, "holes": 0.137}, "HSE06 with spin–orbit coupling": {"electrons": 0.215, "holes": 0.139}}, "alignment_as_calculated": "of type I, with both carriers in the first layer, though its smaller barrier is near enough to zero for the method's error to change the type", "fields_along_0001_in_the_superlattices_layers_MV_per_cm": [-0.8, 0.6], "first_layer": {"material": "Al0.0625Ga0.9375N", "cell": "one special quasirandom structure of 32 atoms", "unstrained_a_by_Vegards_law_A": 3.177, "mean_strain_in_plane_percent": 0.0, "strain_along_growth_axis_percent": 0.03, "mean_tensile_stress_in_plane_GPa": 0.1, "mean_bond_lengths_A": {"Al–N": 1.896, "Ga–N": 1.946}, "band_gap_eV": {"HSE06": 3.358, "HSE06 with spin–orbit coupling": 3.355}, "HSE06_valleys_above_conduction_edge_eV": {"Γ": [0.0], "U": [2.09, 2.09, 2.09], "K": [2.95], "M": [3.02, 3.02, 3.02]}, "r2SCAN_splitting_of_top_two_valence_bands_by_strain_and_the_cells_low_symmetry_eV": 0.005, "structure_before_relaxing": {"cell_A": [[6.354, 0.0, 0.0], [-3.177, 5.503, 0.0], [0.0, 0.0, 10.336]], "symbols": ["Al", "N", "Ga", "N", "Ga", "N", "Ga", "N", "Ga", "N", "Ga", "N", "Ga", "N", "Ga", "N", "Ga", "N", "Ga", "N", "Ga", "N", "Ga", "N", "Ga", "N", "Ga", "N", "Ga", "N", "Ga", "N"], "positions_A": [[-0.0, 1.834, 1.292], [-0.0, 1.834, 3.23], [1.588, 0.917, 3.876], [1.588, 0.917, 0.646], [-0.0, 1.834, 6.46], [-0.0, 1.834, 8.398], [1.588, 0.917, 9.044], [1.588, 0.917, 5.814], [-1.588, 4.586, 1.292], [-1.588, 4.586, 3.23], [-0.0, 3.668, 3.876], [-0.0, 3.668, 0.646], [-1.588, 4.586, 6.46], [-1.588, 4.586, 8.398], [-0.0, 3.668, 9.044], [-0.0, 3.668, 5.814], [3.177, 1.834, 1.292], [3.177, 1.834, 3.23], [4.766, 0.917, 3.876], [4.766, 0.917, 0.646], [3.177, 1.834, 6.46], [3.177, 1.834, 8.398], [4.766, 0.917, 9.044], [4.766, 0.917, 5.814], [1.588, 4.586, 1.292], [1.588, 4.586, 3.23], [3.177, 3.668, 3.876], [3.177, 3.668, 0.646], [1.588, 4.586, 6.46], [1.588, 4.586, 8.398], [3.177, 3.668, 9.044], [3.177, 3.668, 5.814]]}, "structure_after_relaxing": {"cell_A": [[6.354, 0.0, 0.0], [-3.177, 5.503, 0.0], [0.0, 0.0, 10.339]], "symbols": ["Al", "N", "Ga", "N", "Ga", "N", "Ga", "N", "Ga", "N", "Ga", "N", "Ga", "N", "Ga", "N", "Ga", "N", "Ga", "N", "Ga", "N", "Ga", "N", "Ga", "N", "Ga", "N", "Ga", "N", "Ga", "N"], "positions_A": [[-0.0, 1.834, 1.284], [-0.0, 1.834, 3.18], [1.582, 0.921, 3.863], [1.553, 0.937, 0.67], [0.0, 1.834, 6.458], [-0.0, 1.834, 8.405], [1.586, 0.919, 9.052], [1.586, 0.918, 5.815], [-1.587, 4.586, 1.287], [-1.588, 4.586, 3.236], [-0.0, 3.661, 3.863], [0.0, 3.628, 0.67], [-1.587, 4.587, 6.457], [-1.586, 4.587, 8.411], [-0.0, 3.666, 9.052], [0.0, 3.666, 5.815], [3.177, 1.833, 1.287], [3.177, 1.834, 3.236], [4.772, 0.921, 3.863], [4.801, 0.937, 0.67], [3.177, 1.832, 6.457], [3.177, 1.831, 8.411], [4.768, 0.919, 9.052], [4.768, 0.918, 5.815], [1.587, 4.586, 1.287], [1.588, 4.586, 3.236], [3.177, 3.668, 3.873], [3.177, 3.668, 0.649], [1.587, 4.587, 6.457], [1.586, 4.587, 8.411], [3.177, 3.668, 9.042], [3.177, 3.668, 5.824]]}}, "second_layer": {"material": "Al0.25Ga0.75N", "cell": "one special quasirandom structure of 32 atoms", "unstrained_a_by_Vegards_law_A": 3.162, "mean_strain_in_plane_percent": 0.47, "strain_along_growth_axis_percent": -0.1, "mean_tensile_stress_in_plane_GPa": 2.4, "mean_bond_lengths_A": {"Al–N": 1.9, "Ga–N": 1.951}, "band_gap_eV": {"HSE06": 3.709, "HSE06 with spin–orbit coupling": 3.709}, "HSE06_valleys_above_conduction_edge_eV": {"Γ": [0.0], "U": [1.87, 1.87, 1.87], "K": [2.62], "M": [2.7, 2.67, 2.67]}, "r2SCAN_splitting_of_top_two_valence_bands_by_strain_and_the_cells_low_symmetry_eV": 0.022, "structure_before_relaxing": {"cell_A": [[6.354, 0.0, 0.0], [-3.177, 5.503, 0.0], [0.0, 0.0, 10.227]], "symbols": ["Al", "N", "Ga", "N", "Ga", "N", "Ga", "N", "Ga", "N", "Al", "N", "Ga", "N", "Ga", "N", "Ga", "N", "Ga", "N", "Al", "N", "Ga", "N", "Ga", "N", "Ga", "N", "Al", "N", "Ga", "N"], "positions_A": [[-0.0, 1.834, 1.278], [-0.0, 1.834, 3.196], [1.588, 0.917, 3.835], [1.588, 0.917, 0.639], [-0.0, 1.834, 6.392], [-0.0, 1.834, 8.309], [1.588, 0.917, 8.949], [1.588, 0.917, 5.753], [-1.588, 4.586, 1.278], [-1.588, 4.586, 3.196], [-0.0, 3.668, 3.835], [-0.0, 3.668, 0.639], [-1.588, 4.586, 6.392], [-1.588, 4.586, 8.309], [-0.0, 3.668, 8.949], [-0.0, 3.668, 5.753], [3.177, 1.834, 1.278], [3.177, 1.834, 3.196], [4.766, 0.917, 3.835], [4.766, 0.917, 0.639], [3.177, 1.834, 6.392], [3.177, 1.834, 8.309], [4.766, 0.917, 8.949], [4.766, 0.917, 5.753], [1.588, 4.586, 1.278], [1.588, 4.586, 3.196], [3.177, 3.668, 3.835], [3.177, 3.668, 0.639], [1.588, 4.586, 6.392], [1.588, 4.586, 8.309], [3.177, 3.668, 8.949], [3.177, 3.668, 5.753]]}, "structure_after_relaxing": {"cell_A": [[6.354, 0.0, 0.0], [-3.177, 5.503, 0.0], [0.0, 0.0, 10.246]], "symbols": ["Al", "N", "Ga", "N", "Ga", "N", "Ga", "N", "Ga", "N", "Al", "N", "Ga", "N", "Ga", "N", "Ga", "N", "Ga", "N", "Al", "N", "Ga", "N", "Ga", "N", "Ga", "N", "Al", "N", "Ga", "N"], "positions_A": [[-0.002, 1.836, 1.279], [-0.004, 1.874, 3.185], [1.583, 0.921, 3.834], [1.553, 0.937, 0.672], [0.0, 1.84, 6.386], [-0.0, 1.836, 8.328], [1.591, 0.921, 8.958], [1.622, 0.939, 5.784], [-1.587, 4.583, 1.28], [-1.557, 4.564, 3.24], [0.001, 3.663, 3.832], [0.002, 3.628, 0.666], [-1.58, 4.583, 6.384], [-1.583, 4.586, 8.334], [0.007, 3.669, 8.959], [0.037, 3.686, 5.729], [3.178, 1.834, 1.271], [3.179, 1.836, 3.214], [4.769, 0.919, 3.843], [4.801, 0.934, 0.663], [3.179, 1.834, 6.391], [3.177, 1.831, 8.287], [4.764, 0.913, 8.948], [4.732, 0.899, 5.804], [1.586, 4.585, 1.282], [1.555, 4.567, 3.235], [3.174, 3.668, 3.854], [3.174, 3.67, 0.641], [1.583, 4.584, 6.378], [1.583, 4.586, 8.276], [3.17, 3.667, 8.936], [3.143, 3.648, 5.814]]}}, "superlattice_before_relaxing": {"cell_A": [[6.354, 0.0, 0.0], [-3.177, 5.503, 0.0], [0.0, 0.0, 30.878]], "symbols": ["Al", "N", "Ga", "N", "Ga", "N", "Ga", "N", "Ga", "N", "Ga", "N", "Ga", "N", "Ga", "N", "Ga", "N", "Ga", "N", "Ga", "N", "Ga", "N", "Ga", "N", "Ga", "N", "Ga", "N", "Ga", "N", "Al", "N", "Ga", "N", "Ga", "N", "Ga", "N", "Ga", "N", "Ga", "N", "Ga", "N", "Ga", "N", "Al", "N", "Ga", "N", "Ga", "N", "Ga", "N", "Ga", "N", "Al", "N", "Ga", "N", "Ga", "N", "Ga", "N", "Ga", "N", "Al", "N", "Ga", "N", "Ga", "N", "Ga", "N", "Al", "N", "Ga", "N", "Al", "N", "Ga", "N", "Ga", "N", "Al", "N", "Ga", "N", "Ga", "N", "Ga", "N", "Ga", "N"], "positions_A": [[-0.0, 1.834, 1.284], [-0.0, 1.834, 3.18], [1.582, 0.921, 3.863], [1.553, 0.937, 0.67], [0.0, 1.834, 6.458], [-0.0, 1.834, 8.405], [1.586, 0.919, 9.052], [1.586, 0.918, 5.815], [-1.587, 4.586, 1.287], [-1.588, 4.586, 3.236], [-0.0, 3.661, 3.863], [-0.0, 3.628, 0.67], [-1.587, 4.587, 6.457], [-1.586, 4.587, 8.411], [-0.0, 3.666, 9.052], [-0.0, 3.666, 5.815], [3.177, 1.833, 1.287], [3.177, 1.834, 3.236], [4.772, 0.921, 3.863], [4.801, 0.937, 0.67], [3.177, 1.832, 6.457], [3.177, 1.831, 8.411], [4.768, 0.919, 9.052], [4.768, 0.918, 5.815], [1.587, 4.586, 1.287], [1.588, 4.586, 3.236], [3.177, 3.668, 3.873], [3.177, 3.668, 0.649], [1.587, 4.587, 6.457], [1.586, 4.587, 8.411], [3.177, 3.668, 9.042], [3.177, 3.668, 5.824], [-0.0, 1.834, 11.623], [-0.0, 1.834, 13.519], [1.582, 0.921, 14.202], [1.553, 0.937, 11.009], [-1.587, 4.586, 11.626], [-1.588, 4.586, 13.575], [-0.0, 3.661, 14.202], [-0.0, 3.628, 11.009], [3.177, 1.833, 11.626], [3.177, 1.834, 13.575], [4.772, 0.921, 14.202], [4.801, 0.937, 11.009], [1.587, 4.586, 11.626], [1.588, 4.586, 13.575], [3.177, 3.668, 14.212], [3.177, 3.668, 10.989], [-0.002, 1.836, 16.788], [-0.004, 1.874, 18.693], [1.583, 0.921, 19.343], [1.553, 0.937, 16.181], [0.0, 1.84, 21.894], [-0.0, 1.836, 23.837], [1.591, 0.921, 24.467], [1.622, 0.939, 21.293], [-1.587, 4.583, 16.789], [-1.557, 4.564, 18.749], [0.001, 3.663, 19.341], [0.002, 3.628, 16.175], [-1.58, 4.583, 21.893], [-1.583, 4.586, 23.843], [0.007, 3.669, 24.468], [0.037, 3.686, 21.237], [3.178, 1.834, 16.78], [3.179, 1.836, 18.722], [4.769, 0.919, 19.352], [4.801, 0.934, 16.172], [3.179, 1.834, 21.899], [3.177, 1.831, 23.795], [4.764, 0.913, 24.457], [4.732, 0.899, 21.313], [1.586, 4.585, 16.791], [1.555, 4.567, 18.744], [3.174, 3.668, 19.363], [3.174, 3.67, 16.15], [1.583, 4.584, 21.886], [1.583, 4.586, 23.785], [3.17, 3.667, 24.444], [3.143, 3.648, 21.323], [-0.002, 1.836, 27.034], [-0.004, 1.874, 28.939], [1.583, 0.921, 29.588], [1.553, 0.937, 26.427], [-1.587, 4.583, 27.035], [-1.557, 4.564, 28.995], [0.001, 3.663, 29.587], [0.002, 3.628, 26.421], [3.178, 1.834, 27.026], [3.179, 1.836, 28.968], [4.769, 0.919, 29.598], [4.801, 0.934, 26.418], [1.586, 4.585, 27.037], [1.555, 4.567, 28.989], [3.174, 3.668, 29.609], [3.174, 3.67, 26.395]]}, "superlattice_after_relaxing": {"cell_A": [[6.354, 0.0, 0.0], [-3.177, 5.503, 0.0], [0.0, 0.0, 30.878]], "symbols": ["Al", "N", "Ga", "N", "Ga", "N", "Ga", "N", "Ga", "N", "Ga", "N", "Ga", "N", "Ga", "N", "Ga", "N", "Ga", "N", "Ga", "N", "Ga", "N", "Ga", "N", "Ga", "N", "Ga", "N", "Ga", "N", "Al", "N", "Ga", "N", "Ga", "N", "Ga", "N", "Ga", "N", "Ga", "N", "Ga", "N", "Ga", "N", "Al", "N", "Ga", "N", "Ga", "N", "Ga", "N", "Ga", "N", "Al", "N", "Ga", "N", "Ga", "N", "Ga", "N", "Ga", "N", "Al", "N", "Ga", "N", "Ga", "N", "Ga", "N", "Al", "N", "Ga", "N", "Al", "N", "Ga", "N", "Ga", "N", "Al", "N", "Ga", "N", "Ga", "N", "Ga", "N", "Ga", "N"], "positions_A": [[-0.0, 1.838, 1.282], [-0.0, 1.837, 3.179], [1.581, 0.919, 3.86], [1.55, 0.937, 0.676], [-0.001, 1.833, 6.46], [-0.001, 1.833, 8.41], [1.586, 0.918, 9.055], [1.585, 0.917, 5.816], [-1.581, 4.581, 1.28], [-1.585, 4.584, 3.233], [-0.0, 3.661, 3.866], [-0.001, 3.62, 0.62], [-1.588, 4.586, 6.458], [-1.587, 4.586, 8.416], [-0.001, 3.665, 9.055], [-0.0, 3.665, 5.82], [3.176, 1.83, 1.288], [3.177, 1.832, 3.238], [4.772, 0.919, 3.859], [4.803, 0.937, 0.677], [3.177, 1.832, 6.455], [3.176, 1.831, 8.413], [4.767, 0.918, 9.055], [4.768, 0.917, 5.816], [1.58, 4.581, 1.28], [1.585, 4.583, 3.233], [3.177, 3.668, 3.867], [3.177, 3.667, 0.664], [1.587, 4.586, 6.458], [1.586, 4.586, 8.416], [3.176, 3.667, 9.048], [3.177, 3.669, 5.823], [-0.0, 1.834, 11.623], [-0.0, 1.834, 13.517], [1.577, 0.922, 14.211], [1.553, 0.937, 11.014], [-1.586, 4.587, 11.63], [-1.586, 4.588, 13.582], [-0.001, 3.657, 14.207], [-0.001, 3.628, 11.014], [3.176, 1.831, 11.632], [3.176, 1.831, 13.586], [4.776, 0.922, 14.209], [4.8, 0.937, 11.015], [1.585, 4.587, 11.63], [1.585, 4.587, 13.582], [3.177, 3.67, 14.207], [3.176, 3.668, 10.998], [-0.001, 1.837, 16.792], [-0.003, 1.876, 18.694], [1.584, 0.922, 19.343], [1.547, 0.938, 16.173], [0.0, 1.842, 21.892], [0.001, 1.838, 23.835], [1.592, 0.922, 24.465], [1.623, 0.94, 21.292], [-1.585, 4.584, 16.788], [-1.555, 4.565, 18.747], [0.002, 3.665, 19.341], [-0.001, 3.624, 16.164], [-1.58, 4.584, 21.891], [-1.583, 4.587, 23.84], [0.008, 3.671, 24.467], [0.038, 3.688, 21.235], [3.178, 1.833, 16.774], [3.179, 1.836, 18.717], [4.768, 0.919, 19.35], [4.806, 0.938, 16.169], [3.18, 1.835, 21.898], [3.178, 1.832, 23.793], [4.764, 0.914, 24.455], [4.732, 0.899, 21.31], [1.584, 4.586, 16.783], [1.554, 4.568, 18.738], [3.173, 3.669, 19.358], [3.177, 3.672, 16.154], [1.584, 4.585, 21.886], [1.584, 4.587, 23.782], [3.17, 3.668, 24.445], [3.143, 3.649, 21.318], [-0.0, 1.838, 27.03], [-0.001, 1.878, 28.929], [1.578, 0.922, 29.596], [1.553, 0.938, 26.423], [-1.584, 4.585, 27.036], [-1.551, 4.567, 28.994], [-0.0, 3.658, 29.597], [0.003, 3.63, 26.418], [3.178, 1.832, 27.029], [3.178, 1.832, 28.975], [4.776, 0.923, 29.599], [4.802, 0.935, 26.417], [1.584, 4.586, 27.043], [1.551, 4.567, 28.998], [3.178, 3.67, 29.598], [3.174, 3.671, 26.399]]}, "run_times": ["r²SCAN+rVV10 relaxation of a strained layer in VASP, 2 runs (32 atoms): 1,071 to 2,853 s each on 16 vCPUs (AMD EPYC).", "r²SCAN and HSE06 levels of a strained layer in VASP, 2 runs (32 atoms): 2,296 to 4,265 s each on 16 vCPUs (AMD EPYC, Intel Xeon).", "r²SCAN levels of a strained layer, without and with spin–orbit coupling, in VASP, 2 runs (32 atoms): 854 to 3,044 s each on 16 vCPUs (AMD EPYC, Intel Xeon).", "r²SCAN relaxation of the superlattice in VASP, 2 runs (96 atoms): 853 to 1,946 s each on 60 vCPUs (AMD EPYC, Intel Xeon)."]}